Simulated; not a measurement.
{"formula": "LiCoO2", "space_group": "R-3m", "property": "the band gap in the modified Becke–Johnson potential, a semilocal stand-in for a hybrid", "method": {"name": "the mBJ potential, starting from the crystal as relaxed in r²SCAN+U (U = 2.3 eV on Co)", "program": "VASP 6.6.1", "run_in": "mBJ", "in_general": "Tran and Blaha's potential (2009) is made for gaps. It is self-consistent on the ground state's structure and magnetic order, without spin–orbit coupling. In our tests against measured gaps, it erred by 0.2 eV without bias for 29 common s–p semiconductors, where r²SCAN was 0.55 too low. mBJ averaged 0.7 too low for wide-gap insulators, 0.4 for empty d shells and 1.3 for copper(I). Open d shells can be far off. VASP gives the potential and its levels, and our own scripts find the band edges.", "caveats": ["The authors of mBJ fitted its two parameters to the measured band gaps of 23 solids, and this crystal may have been among them."]}, "structure": {"cell": {"a": 2.807, "c": 14.002}, "sites": [["Li", "3a", 0, 0, 0], ["Co", "3b", 0, 0, 0.5], ["O", "6c", 0, 0, 0.2398]], "relaxed_in": "r²SCAN+U (U = 2.3 eV on Co)", "starting_structure": "a measured one from the Crystallography Open Database"}, "values": {"band_gap_in_mBJ_in_eV": 4.0, "excess_of_the_least_direct_gap_over_the_band_gap_in_mBJ_in_eV": 0.06}, "notes_on_the_results": {"notes": ["Band gap in mBJ, by VASP, on the structure that r²SCAN+U gave: 4.00 eV, indirect, from a point near k = (0.16, 0.01, 1.37) to a point near k = (0.25, 0, 1.13). At their nearest, the two edges' k-points lie 0.25 Å⁻¹ apart. The least direct gap is 4.06 eV, at a point near k = (0.22, 0, 1.22). Here k is in the reciprocal axes of the conventional cell.", "The potential's strength c, which follows from the cell's mean of |∇ρ|/ρ, is 1.46. Becke and Johnson's own potential has c = 1.", "Band gap in r²SCAN+U itself, by our DFT code in the ground state: 2.86 eV, indirect, from a point near k = (0.16, 0.01, 1.37) to a point near k = (0.27, 0, 1.14)."]}, "run_times": {"this_calculation": ["VASP, mBJ ground state and band-edge search (4 atoms, 256 k-points): 45 s on 16 vCPUs (AMD EPYC)."]}}